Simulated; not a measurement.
{"formula": "KCaLaCl6", "space_group": "P-31c", "property": "Bader charges", "method": {"name": "r²SCAN+rVV10, with Bader's analysis of the density", "program": "our DFT code", "known_error": "In our tests on over 100 crystals, our DFT code's and VASP's mean charges of an element differed by 0.01 e in the median, and by about 0.3 e at most, in perchlorates, where our DFT code's match a calculation with all the electrons."}, "notes": ["A Bader charge is not an oxidation state: in a salt it's usually smaller, and in an alloy it also counts how the atoms share the space.", "Our own script averages the atoms' charges, and gives any maximum of the density on a bond between two like atoms of a non-metal or metalloid to those atoms.", "The remaining notes are on the crystal's structure and ground state.", "The gap of a halide in r²SCAN+rVV10 is typically 25 to 35% too narrow, by our tests."], "structure": {"cell": {"a": 7.241, "c": 12.659}, "sites": [["K", "2b", 0, 0, 0], ["Ca", "2c", "1/3", "2/3", 0.25], ["La", "2d", "2/3", "1/3", 0.25], ["Cl", "12i", 0.0069, 0.3673, 0.1305]], "relaxed_in": "r²SCAN+rVV10", "starting_structure": "a calculated one from the Alexandria database"}, "values": {"mean_charges_e": {"K": 0.88, "Ca": 1.6, "La": 2.13, "Cl": -0.77}, "mean_basin_volumes_Å3": {"K": 21.9, "Ca": 13.1, "La": 20.9, "Cl": 37.3}}, "ground_state": {"method": "r²SCAN+rVV10", "program": "our DFT code", "energy_above_hull_meV_per_atom": 73, "magnetic_order": "none"}, "notes_on_the_results": {"notes": ["The basins leave out 3% of the cell, where the density is under 0.001 electrons per bohr³."]}, "run_times": {"this_property": ["Our DFT code, r²SCAN+rVV10 single point with Bader charges (18 atoms, 75 k-points): 12 s on 16 vCPUs (Intel Xeon)."]}}